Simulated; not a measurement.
{"formula": "Na2LiAsSe4", "space_group": "I-4", "property": "band gap", "method": {"name": "HSE06, without phonons or spin–orbit coupling, but for the values that name the coupling", "program": "dft", "known_error": "In our tests on 150 semiconductors to which it gave 1 to 4 eV, HSE06 missed the measured gap by 0.3 eV on average, and was up to about 1 eV too narrow in ionic ones."}, "notes": ["Coordinates of k are in the reciprocal axes of the conventional cell."], "values": {"band_gap_eV": 1.8, "gap_type": "direct", "valence_top_at": "zone-boundary point k = (0, 0, 1)", "conduction_bottom_at": "zone-boundary point k = (0, 0, 1)", "least_direct_gap_eV": 1.8, "band_gap_with_spin_orbit_eV": 1.76}, "structure": {"cell": {"a": 7.178, "c": 7.801}, "sites": [["Na", "2a", 0, 0, 0], ["Na", "2c", 0, 0.5, 0.25], ["Li", "2b", 0, 0, 0.5], ["As", "2d", 0, 0.5, 0.75], ["Se", "8g", 0.1715, 0.2925, 0.5838]], "relaxed_in": "r²SCAN+rVV10", "starting_structure": "a calculated one from the Alexandria database"}, "ground_state": {"method": "r²SCAN+rVV10", "program": "dft", "energy_above_hull_meV_per_atom": 27, "band_gap_eV": 1.19, "magnetic_order": "none"}, "notes_on_the_results": {"notes": ["The gap with spin–orbit coupling is HSE06's, less the 0.04 eV that the coupling takes from the gap in r²SCAN on this structure."]}, "run_times": {"this_property": ["HSE06 single point with band energies (8 atoms, 108 k-points, bands at 2 k-points): 49 s on 16 vCPUs (Intel Xeon).", "r²SCAN single point, 2 runs (8 atoms): 12 s (4×4×4 k-mesh) and 20 s (192 k-points) on 4 vCPUs (Intel Xeon).", "r²SCAN single point with band energies, 2 runs (8 atoms, 4×4×4 k-mesh): 15 s (bands at 3 k-points) and 17 s (bands at 42 k-points) on 4 vCPUs (Intel Xeon).", "r²SCAN+SOC single point with band energies (8 atoms, 4×4×4 k-mesh, with a search for the band edges over many further k-points): 28 s on 16 vCPUs (Intel Xeon).", "Together these used 25 vCPU-minutes.", "Of these, the runs added for a study of the band edges with spin–orbit coupling (methods run: r²SCAN, r²SCAN+SOC) used 12 vCPU-minutes.", "A calculation may also rest on runs that weren't added for it."]}}